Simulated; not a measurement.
{"formula": "Hf8NiIr3", "space_group": "C222", "property": "relaxed structure and formation energy", "method": {"name": "r²SCAN", "program": "our DFT code", "known_error": "On alloys and other crystals with few anions or none in our tests, it missed measured formation enthalpies by 0.05 eV per atom and volumes by 1.5% on average. Its competing phases and elements may have used any of our builds. Put on one zero, their energies agreed within 0.13 meV per atom in nine of ten, but about one magnetic run in fifty ended in another state."}, "notes": ["A learned potential took the relaxation's first steps, and DFT finished it. No distortion of lower symmetry was looked for, except any that an order of spins or orbitals brings, so the crystal may be unstable against one.", "The values with spin–orbit coupling rest on a further run, with no atom moved. All the others leave it out. In our tests on six compounds, our DFT code and VASP differed by 0.01 eV per atom on average in the coupling's effect on the formation energy.", "The hull is built from a list of measured and predicted phases of these elements, in the same method. Most of those were relaxed by a learned potential and then loosely by DFT, which in a few left the potential's cell as it was.", "In our tests the cohesive energies of 22 transition metals missed by 0.4 eV per atom on average, and a compound carries its elements' errors in proportion.", "The states at the Fermi level are averaged over about 0.1 eV.", "A label such as Hf1 counts that element's sites, in the structure's order.", "The formation energy is relative to hcp Hf, ferromagnetic fcc Ni and fcc Ir.", "Our list of phases has no other structure of this formula, so none was compared."], "values": {"formation_energy_eV_per_atom": -0.636, "energy_above_hull_meV_per_atom": 57, "cohesive_energy_eV_per_atom": 7.05, "band_gap_eV": 0.0, "states_at_fermi_level_per_eV_per_atom": 0.93, "unenhanced_sommerfeld_coefficient_mJ_per_K2_per_mol_of_atoms": 2.2, "density_g_per_cm3": 14.75, "volume_Å3_per_atom": 19.36, "magnetic_order": "none", "formation_energy_with_spin_orbit_eV_per_atom": -0.647, "band_gap_with_spin_orbit_eV": 0.0, "states_at_fermi_level_with_spin_orbit_per_eV_per_atom": 0.9, "dimensions_of_bonding": 3, "is_polar": false, "nearest_neighbours_Å": {"Hf–Ni": 2.73, "Hf–Ir": 2.75}, "neighbours": {"Hf1": "2 Ni at 2.76 Å, 2 Ir at 2.76 Å and 11 Hf at 3.12 to 3.60 Å", "Hf2": "4 Ir at 2.77 Å and 11 Hf at 3.14 to 3.60 Å", "Hf3": "1 Ni at 2.73 Å, 3 Ir (1 at 2.75, 1 at 2.76 and 1 at 2.78 Å) and 11 Hf at 3.12 to 3.60 Å", "Ni": "8 Hf (4 at 2.73 and 4 at 2.76 Å) and 2 Ir at 2.81 Å", "Ir1": "8 Hf (4 at 2.75 and 4 at 2.76 Å) and 2 Ni at 2.81 Å", "Ir2 and Ir3": "8 Hf at 2.76 to 2.78 Å and 2 Ir at 2.81 Å"}, "lowest_mixture_of_other_formulas": [{"formula": "Hf2Ir", "space_group": "Pnma", "share_of_atoms": 0.75, "formation_energy_eV_per_atom": -0.812, "structure_is_from": "OQMD"}, {"formula": "HfNi", "space_group": "Cmcm", "share_of_atoms": 0.167, "formation_energy_eV_per_atom": -0.5, "structure_is_from": "the Materials Project"}, {"formula": "Hf", "share_of_atoms": 0.083}], "energy_above_that_mixture_meV_per_atom": 57}, "structure": {"cell": {"a": 5.63, "b": 9.129, "c": 9.04}, "sites": [["Hf", "4k", 0.25, 0.25, 0.0744], ["Hf", "4k", 0.25, 0.25, 0.4228], ["Hf", "8l", 0.2465, 0.0782, 0.7517], ["Ni", "2a", 0, 0, 0], ["Ir", "2b", 0, 0.5, 0], ["Ir", "2c", 0.5, 0, 0.5], ["Ir", "2d", 0, 0, 0.5]], "relaxed_in": "r²SCAN", "before_relaxation": {"source": "a calculated one, made by putting other elements into a structure from the Materials Project or the Crystallography Open Database and relaxing it with the learned potential PET-OMat", "space_group": "C222", "cell": {"a": 5.572, "b": 9.14, "c": 9.144}, "sites": [["Hf", "4k", 0.25, 0.25, 0.0801], ["Hf", "4k", 0.25, 0.25, 0.4167], ["Hf", "8l", 0.2466, 0.0816, 0.7527], ["Ni", "2a", 0, 0, 0], ["Ir", "2b", 0, 0.5, 0], ["Ir", "2c", 0.5, 0, 0.5], ["Ir", "2d", 0, 0, 0.5]]}}, "notes_on_the_results": {"notes": ["No lower state came from starting with parallel or opposed spins. The first, coarse run had moments, which died in the relaxation."]}, "run_times": {"relaxation_and_ground_state": ["The learned potential PET-OMat, first guess at the structure, which DFT may not use (12 atoms): 9 s on 4 vCPUs (AMD EPYC).", "Our DFT code, r²SCAN single point, 12 runs (12 atoms): from 41 s to 3.7 min (both of those: 144 k-points, spin-polarised, light settings) on 4 vCPUs, summing to 18 min.", "Our DFT code, r²SCAN single point, 2 runs (12 atoms): 23 s (144 k-points, spin-polarised, light settings) and 34 s (384 k-points) on 16 vCPUs.", "Our DFT code, r²SCAN relaxation, 2 runs (12 atoms, 180 k-points, spin-polarised, 6 steps): 54 s to 4.3 min each on 16 vCPUs.", "Our DFT code, r²SCAN single point with band energies (12 atoms, 180 k-points, bands at 188 k-points): 48 s on 16 vCPUs (Intel Xeon).", "Our DFT code, r²SCAN single point with density of states (12 atoms, 108 k-points, 864-point k-mesh for the density of states): 14 s on 16 vCPUs (AMD EPYC).", "Our DFT code, r²SCAN+SOC single point with density of states (12 atoms, 108 k-points, 864-point k-mesh for the density of states): 2.4 min on 16 vCPUs (Intel Xeon).", "Together these used 3.8 vCPU-hours."]}}